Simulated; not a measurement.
{"formula": "BiSiSe3", "space_group": "R-3", "property": "point defect", "of": {"defect": "Br on Se's site"}, "method": {"name": "DD-RSH-CAM supercell at one k-point, with the atoms held where r²SCAN+rVV10 left them after a search in PBEsol, and corrected for its size", "program": "VASP 6.6.1, with our DFT code for the band gap and the permittivities, our DFT code for the step to the valence-band top, and pydefect 0.10.1 for the correction", "known_error": "Seventeen donors' levels were 0.19 eV from measured ones on average, but the six deeper than 0.1 eV were 0.4 off and the worst 1.7. Any check of this hybrid's levels against measurement, here or in the notes, used r²SCAN's step from the supercell's highest filled level to the valence-band top. None was repeated with the hybrid's own step, which is used here. That step is calculated in our DFT code, and is taken to be the same in VASP."}, "notes": ["Charges from +1 to −1 were calculated, in a supercell of 50 atoms whose images lie 10.4 Å apart. There, at one mean-value k-point, away from Γ, VASP relaxed ten defect structures with PBEsol, and then, with r²SCAN+rVV10, the best at each charge that the defect held. A relaxation stops, often at its first step in the second functional, once it is predicted to gain under 4 meV more in the first or 8 meV in the second, and that gain is counted. One that runs out of steps may have up to 50 meV left. The size correction (after Kumagai and Oba) uses a static permittivity of 7 to 29 by axis.", "Only the nearest neighbours are listed, so longer bonds may be left out.", "The remaining notes are on the crystal's structure and ground state.", "The ground state's two gaps alone don't show whether spin–orbit coupling has inverted the bands.", "Without spin–orbit coupling, the gap in r²SCAN+rVV10 of a compound of Pb, Bi or Po can be far wider than the real one, as it is in PbTe and Bi₂Te₃.", "With spin–orbit coupling a gap in r²SCAN+rVV10 is usually too narrow, unless the bands are inverted, so it needn't be nearer the real one than the gap without."], "structure": {"cell": {"a": 6.797, "c": 20.546}, "sites": [["Bi", "6c", 0, 0, 0.1671], ["Si", "6c", 0, 0, 0.4442], ["Se", "18f", 0.0018, 0.3207, 0.5908]], "relaxed_in": "r²SCAN+rVV10", "starting_structure": "a guess, made by putting other elements into another crystal's structure, and relaxing or resizing it with learned potentials"}, "values": {"host_band_gap_eV": 1.39, "stable_charges": [1, -1], "transition_levels": [{"charges": "+1/-1", "above_valence_band_eV": 0.92, "below_conduction_band_eV": 0.47}]}, "ground_state": {"method": "r²SCAN+rVV10", "program": "our DFT code", "energy_above_hull_meV_per_atom": 0, "magnetic_order": "none"}, "notes_on_the_results": {"notes": ["VASP then ran DD-RSH-CAM on four of the defect's structures and on the perfect cell, with the atoms held. Those are the states that were stable in r²SCAN or might become so, and the hybrid hasn't tested any other charge. The valence-band top is the perfect cell's highest level, moved by DD-RSH-CAM's own step from its k-point to the true top, and the gap of 1.4 eV is DD-RSH-CAM's by our DFT code. These values leave out spin–orbit coupling, which narrows the ground state's gap by 0.52 eV. The step from the perfect cell's highest filled level to the valence-band top is 0.54 eV, by two DD-RSH-CAM runs in our DFT code on r²SCAN+rVV10's structures: the perfect supercell at its one k-point, and the crystal's own cell on a k-mesh. Having only one k-point shifts that level, usually downwards through the exact exchange, and counting the step from it cancels that error. DD-RSH-CAM's share of exact exchange falls from 100% at short range to 10% at long range, which is the inverse of the crystal's electronic permittivity, and is half way between at 0.4 Å.", "As the Fermi level rises through the gap, the defect's charge goes from +1 to −1. (+1/−1) lies 0.92 eV above the valence-band top and 0.47 eV below the conduction-band bottom. It takes more than one electron at once (negative U), and there the charge 0 lies 0.23 eV higher.", "Counting from the valence-band top, the study from r²SCAN+rVV10's energies, in HSE06's gap of 1.3 eV, has (+1/−1) at 0.83 eV. That puts (+1/−1) 0.47 eV below HSE06's conduction-band bottom.", "At a charge of +1, it has 1 Si at 2.33 Å, where Se had 1 Si at 2.29 Å. At a charge of −1, it has 1 Si at 2.26 Å, where Se had 1 Si at 2.29 Å, and lies 0.7 Å off the site."]}, "run_times": {"this_property": ["Our DFT code, r²SCAN DFPT permittivity and Born charges with their ground state (10 atoms, 98 k-points, further k-points of its own for the field's response): 57 s on 16 vCPUs (AMD EPYC).", "Our DFT code, RPA@r²SCAN dielectric matrix at one q-point with its ground state (10 atoms, 4 k-points, 1,143 empty bands, 150 eV screening cutoff): 22 s on 16 vCPUs (Intel Xeon).", "Our DFT code, DD-RSH-CAM single point (10 atoms, 4×4×4 k-mesh): 71 s on 16 vCPUs (Intel Xeon).", "Our DFT code, DD-RSH-CAM's screened stand-in single point with band energies (10 atoms, 4×4×4 k-mesh, bands at 1 k-point): 1.7 min on 16 vCPUs (Intel Xeon).", "Our DFT code, r²SCAN single point, 2 runs (10 atoms): 10 s (50 k-points) and 22 s (196 k-points) on 4 vCPUs (Intel Xeon).", "Our DFT code, r²SCAN single point with band energies, 2 runs (10 atoms, 50 k-points): 9 s (bands at 3 k-points) and 19 s (bands at 36 k-points) on 4 vCPUs.", "Our DFT code, HSE06 single point with band energies (10 atoms, 4×4×4 k-mesh, bands at 1 k-point): 2.0 min on 16 vCPUs (Intel Xeon).", "Our DFT code, r²SCAN single point with band energies (10 atoms, 81 k-points, bands at 4 k-points): 10 s on 4 vCPUs (Intel Xeon).", "Our DFT code, r²SCAN DFPT Γ-point phonons, permittivity and Born charges with their ground state (10 atoms, 98 k-points, further k-points of its own for the field's response): 97 s on 16 vCPUs (Intel Xeon).", "pydefect, finite-size charge corrections, 28 runs: 2 to 4 s each on 4 vCPUs, summing to 89 s.", "Our DFT code, DD-RSH-CAM single point of the perfect supercell for the step to the valence-band top (50 atoms, 1 k-point): 16 s on 16 vCPUs (Intel Xeon).", "Our DFT code, DD-RSH-CAM single point with band edges for the step to the valence-band top (10 atoms, 100 k-points): 24 s on 16 vCPUs (Intel Xeon).", "Its runs, timed or not, include those on the perfect crystal, and the semilocal search for the defect's structures."]}}